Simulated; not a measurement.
{"formula": "AuAsO4", "space_group": "I-4", "property": "infrared spectrum", "method": {"name": "r²SCAN, from the harmonic vibrations at Γ and the Born charges", "program": "dft", "known_error": "In our tests of r²SCAN on 200 measured infrared and Raman lines of 41 crystals, half of the frequencies were within 1.6% and nine in ten within 7%, soft ones worst, but no intensity was compared with a measurement."}, "notes": ["By symmetry, the optical modes are 3A, seen in Raman spectra alone; and 4B + 4E, seen in both Raman and infrared spectra.", "Only a few kinds of bond are examined in naming a mode's motion, so it may also stretch others.", "The lines are at their harmonic, transverse frequencies. Stability away from Γ wasn't calculated. Intensities are areas, averaged over directions and for a mole of the formula as it's written. A relative one has the largest as 100, and is null where symmetry forbids the line. Brackets give the direction of the field that is absorbed. Only the main shares of the kinetic energy are given.", "The values leave out spin–orbit coupling.", "The remaining notes are on the crystal's structure and ground state.", "In our tests on compounds of Rh, Ir, Pd, Pt or Au with oxygen or a halogen, the gap in r²SCAN was typically 30 to 50% narrower than HSE06's, which may itself be too wide."], "structure": {"cell": {"a": 6.035, "c": 4.471}, "sites": [["Au", "2a", 0, 0, 0], ["As", "2c", 0, 0.5, 0.25], ["O", "8g", 0.1175, 0.3081, 0.0198]], "relaxed_in": "r²SCAN", "starting_structure": "a calculated one from the Open Quantum Materials Database"}, "values": {"infrared_active_lines": 8, "strongest_line_cm-1": 746, "its_intensity_km_per_mol": 2558, "total_intensity_km_per_mol": 3765, "highest_polar_longitudinal_frequency_cm-1": 855, "lines": [{"frequency_cm-1": 170, "symmetry": "B (∥ c)", "relative_intensity": 0, "raman_active": true, "kinetic_energy": "Au 41%, As 35%, O 24%", "motion": "shifts AsO₄ groups"}, {"frequency_cm-1": 217, "symmetry": "E (⊥ c)", "relative_intensity": 0, "raman_active": true, "kinetic_energy": "O 80%", "motion": "turns AsO₄ groups"}, {"frequency_cm-1": 236, "symmetry": "A", "relative_intensity": null, "raman_active": true, "kinetic_energy": "O 100%", "motion": "bends AsO₄ groups"}, {"frequency_cm-1": 288, "symmetry": "E (⊥ c)", "relative_intensity": 4, "raman_active": true, "kinetic_energy": "As 44%, O 32%, Au 24%"}, {"frequency_cm-1": 302, "symmetry": "B (∥ c)", "relative_intensity": 4, "raman_active": true, "kinetic_energy": "O 79%, As 21%", "motion": "bends AsO₄ groups"}, {"frequency_cm-1": 458, "symmetry": "A", "relative_intensity": null, "raman_active": true, "kinetic_energy": "O 100%", "motion": "turns AsO₄ groups"}, {"frequency_cm-1": 537, "symmetry": "E (⊥ c)", "relative_intensity": 25, "raman_active": true, "kinetic_energy": "O 84%", "motion": "stretches Au–O"}, {"frequency_cm-1": 538, "symmetry": "B (∥ c)", "relative_intensity": 2, "raman_active": true, "kinetic_energy": "O 92%", "motion": "bends AsO₄ groups"}, {"frequency_cm-1": 746, "symmetry": "E (⊥ c)", "relative_intensity": 100, "raman_active": true, "kinetic_energy": "O 85%", "motion": "stretches As–O antisymmetrically"}, {"frequency_cm-1": 808, "symmetry": "A", "relative_intensity": null, "raman_active": true, "kinetic_energy": "O 100%", "motion": "stretches As–O symmetrically"}, {"frequency_cm-1": 822, "symmetry": "B (∥ c)", "relative_intensity": 11, "raman_active": true, "kinetic_energy": "O 87%", "motion": "stretches As–O antisymmetrically"}]}, "ground_state": {"method": "r²SCAN", "program": "dft", "energy_above_hull_meV_per_atom": 51, "magnetic_order": "none"}, "notes_on_the_results": {"notes": ["The Born charges, as means over directions and each element's atoms, are 2.43 for Au, 4.15 for As and −1.65 for O. A line's dipole needn't follow from the mean Born charges, since their principal values run from 0.69 to 3.30 for Au and from −3.17 to −0.78 for O.", "The remaining notes are on the crystal's structure and ground state.", "The crystal lies 51 meV per atom above another structure of this formula, one from the Materials Project in space group C2/c."]}, "run_times": {"this_property": ["r²SCAN DFPT Γ-point phonons, permittivity and Born charges with their ground state (6 atoms, 192 k-points, further k-points of its own for the field's response): 16 s on 16 vCPUs (Intel Xeon)."]}}